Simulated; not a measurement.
{"formula": "Fe8Al", "space_group": "I4/mmm", "property": "phonon-limited electrical resistivity", "method": {"name": "Harmonic phonons and their coupling to each spin's electrons by linear response in PBEsol, without spin–orbit coupling, and then the Boltzmann equation with the spins held in the ground state's order, whose result our own script scales to the converged plasma energies", "program": "dft", "known_error": "It leaves out magnons and disorder of the spins, and in our tests it gave 0.24 to 0.79 times the measured resistivities of seven magnets that are ordered at 300 K, and Fe's current a polarisation of 21%, against 77% measured in a film (arXiv:2412.20531)."}, "notes": ["The mesh of phonons stands for a supercell 15 Å wide.", "The resistivity that is given without an axis is the inverse of the conductivity's mean over directions, any mean free path is a mean too, and each plasma energy a root mean square.", "The current is shared between the spins by Ziman's formula, as if only phonons scattered, and no collision flipped a spin.", "Magnons and disorder of the spins are left out. They add to the resistivity and mix the two spins' currents, the more so the nearer the ordering temperature is, which isn't calculated here.", "A magnet's phonons are interpolated plainly, with no correction from the mesh for the Fermi surface, which can put λ a fifth or more off.", "These numbers are for spins that are held in order, which can itself make directions differ. If the real crystal orders only below 300 K, or not at all, then at 300 K its current isn't polarised, and any disordered moments may scatter more than the phonons do.", "It's in PBEsol since we don't run r²SCAN's linear response on magnets.", "The remaining notes are on the crystal's structure and ground state.", "r²SCAN puts the magnetic metals Cr, Fe and Co too low in energy beside many of their compounds, so one that has been made can seem unstable, most of all where that element is among its competing phases.", "r²SCAN can give a metal moments that are too large, or that the real one lacks, and can choose the wrong order."], "caution": "Some of these results are doubtful; see the notes after them.", "values": {"resistivity_300K_microohm_cm": 19, "resistivity_by_axis_300K_microohm_cm": {"a": 21, "c": 18}, "current_weighted_mean_free_path_300K_nm": 6.7, "currents_spin_polarisation_towards_the_majority_percent": 60, "largest_size_of_that_polarisation_along_any_direction_percent": 62, "carriers_by_spin": {"majority": {"plasma_energy_eV": 3.6, "states_at_fermi_level_per_eV_per_atom": 0.59, "electron_phonon_coupling_lambda": 0.28, "transport_electron_phonon_coupling": 0.3}, "minority": {"plasma_energy_eV": 1.5, "states_at_fermi_level_per_eV_per_atom": 0.18, "electron_phonon_coupling_lambda": 0.21, "transport_electron_phonon_coupling": 0.2}}}, "structure": {"cell": {"a": 8.531, "c": 2.953}, "sites": [["Fe", "8h", 0.3297, 0.3297, 0], ["Fe", "8i", 0.3329, 0, 0], ["Al", "2a", 0, 0, 0]], "relaxed_in": "r²SCAN", "starting_structure": "a calculated one from the Alexandria database"}, "ground_state": {"method": "r²SCAN", "program": "dft", "energy_above_hull_meV_per_atom": 28, "magnetic_order": "ferromagnetic"}, "notes_on_the_results": {"notes": ["The values aren't for the structure given, but for the one to which it relaxes again in PBEsol, where its volume is 7.9% smaller and its cell's proportions change by 4%. The moments within its atoms' spheres are 28% below the ground state's, and its net moment is 15.44 μB per formula unit, against the ground state's 20.61.", "Any mean free path isn't scaled to the converged plasma energies, and its convergence wasn't checked. With an eighth of the points on the mesh for the Fermi surface, the resistivity differs by up to 6%. For any spin that carries much of the current, the full mesh's density of states is within 3% of the converged one. The phonons' own mesh wasn't refined."]}, "run_times": {"this_property": ["PBEsol single point, 2 runs (9 atoms, spin-polarised): 5 s (81 k-points) and 23 s (1,029 k-points) on 4 vCPUs (Intel Xeon 6975P-C).", "PBEsol relaxation (9 atoms, 375 k-points, spin-polarised, 7 steps): 23 s on 4 vCPUs (Intel Xeon 6975P-C).", "PBEsol DFPT electron–phonon coupling with its ground state and Boltzmann resistivity (9 atoms, 192 k-points, 24-point q-mesh, 5,184-point fine k- and q-mesh, spin-polarised): 61 min on 60 vCPUs (AMD EPYC).", "Together these used 61 vCPU-hours."]}}